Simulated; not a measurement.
{"formula": "Mn2O3Br", "space_group": "Pnma", "property": "relaxed structure and formation energy", "method": {"name": "r²SCAN+U (U = 1.7 eV on Mn)", "program": "dft", "known_error": "On oxides and halides with a U in our tests, it missed measured formation enthalpies by 0.03 eV per atom and volumes by 1% on average. Its competing phases and elements may have used one too. Put on one zero, their energies agreed within 0.13 meV per atom in nine of ten, but about one magnetic run in fifty ended in another state."}, "notes": ["A learned potential took the relaxation's first steps, and DFT finished it. No distortion of lower symmetry was looked for, except any that an order of spins or orbitals brings, so the crystal may be unstable against one.", "The hull is built from a list of measured and predicted phases of these elements, in the same method. Most of those were relaxed by a learned potential and then loosely by DFT, which in a few left the potential's cell as it was.", "The energies of the metals with a U, and of O₂, F₂ and Cl₂, each have a shift that is fitted to measured formation enthalpies.", "A label such as Mn1 counts that element's sites, in the structure's order.", "The formation energy is relative to Mn's fitted energy, O₂'s fitted energy and solid Br₂.", "Our list of phases has no other structure of this formula, so none was compared.", "In our tests on oxides, the gap in r²SCAN with a U missed measured ones by 0.5 eV on average, and was about as often too wide as too narrow.", "r²SCAN+U can choose the wrong magnetic order, or give one to a crystal that really has none."], "caution": "Some of these results are doubtful; see the notes after them.", "values": {"formation_energy_eV_per_atom": -1.546, "energy_above_hull_meV_per_atom": 155, "band_gap_eV": 0.71, "gap_is_direct": false, "least_direct_gap_eV": 0.79, "density_g_per_cm3": 4.8, "volume_Å3_per_atom": 13.7, "magnetic_order": "antiferromagnetic", "kind_of_order_is_decided_in_this_method": true, "net_moment_μB_per_formula_unit": 0.0, "dimensions_of_bonding": 3, "is_polar": false, "nearest_neighbours_Å": {"Mn–O": 1.88, "Mn–Br": 2.48}, "neighbours": {"Mn1": "4 O (2 at 1.95 and 2 at 1.96 Å) and 2 Br at 2.69 Å [MnO₄Br₂ octahedron, angles 79 to 101°]", "Mn2": "5 O (1 at 1.88, 2 at 1.90 and 2 at 1.96 Å) and 1 Br at 2.48 Å [MnO₅Br octahedron, angles 78 to 100°]", "O1": "3 Mn (1 at 1.88 and 2 at 1.96 Å)", "O2": "3 Mn (1 at 1.90, 1 at 1.95 and 1 at 1.96 Å)", "Br": "3 Mn (1 at 2.48 and 2 at 2.69 Å)"}, "shortest_distances_of_other_pairs_Å": {"Mn–Mn": 2.87}, "lowest_mixture_of_other_formulas": [{"formula": "Mn15O20Br6", "space_group": "Fm-3m", "share_of_atoms": 0.683, "formation_energy_eV_per_atom": -1.818, "structure_is_from": "the Materials Project"}, {"formula": "MnO2", "space_group": "P4_2/mnm", "share_of_atoms": 0.25, "formation_energy_eV_per_atom": -1.836, "structure_is_from": "the Materials Project"}, {"formula": "Br2", "share_of_atoms": 0.067}], "energy_above_that_mixture_meV_per_atom": 155}, "structure": {"cell": {"a": 5.851, "b": 6.703, "c": 8.382}, "sites": [["Mn", "4a", 0, 0, 0], ["Mn", "4c", 0.1761, 0.25, 0.2492], ["O", "4c", 0.1704, 0.25, 0.0245], ["O", "8d", 0.0667, 0.5652, 0.7776], ["Br", "4c", 0.1457, 0.25, 0.5443]], "relaxed_in": "r²SCAN+U (U = 1.7 eV on Mn)", "before_relaxation": {"source": "a calculated one from the Materials Project", "space_group": "Pnma", "cell": {"a": 5.997, "b": 6.754, "c": 8.587}, "sites": [["Mn", "4a", 0, 0, 0], ["Mn", "4c", 0.193, 0.25, 0.2492], ["O", "4c", 0.175, 0.25, 0.0208], ["O", "8d", 0.0528, 0.5627, 0.7765], ["Br", "4c", 0.1504, 0.25, 0.5408]]}}, "notes_on_the_results": {"notes": ["Through its 4 O and 2 Br, Mn1 shares edges with 6 Mn. Through its 5 O and 1 Br, Mn2 shares edges with 6 Mn.", "The relaxed crystal is itself among the listed phases, one from the Materials Project, and the Materials Project or the COD lists a sample in its space group.", "Occupations of the d shells' natural orbitals, out of 1 for each spin, with U = 1.7 eV on Mn: Mn1, majority 0.99 × 3, 0.98, 0.52 and minority 0.24, 0.17, 0.08, 0.06, 0.05; Mn2, majority 0.99 × 3, 0.54, 0.51 and minority 0.33, 0.31, 0.15, 0.11, 0.10.", "The electrons with a U may settle in several states, and this is the lowest that a search found in this cell.", "The band gap is indirect, from a point near k = (0, 0.39, 0) to Γ. The least direct gap lies at a point near k = (0, 0.23, 0). Here k is in the reciprocal axes of the conventional cell."]}, "run_times": {"relaxation_and_ground_state": ["The learned potential PET-OMat, first guess at the structure, which DFT may not use (24 atoms): 10 s on 4 vCPUs (Intel Xeon).", "r²SCAN+U single point, 8 runs (24 atoms, spin-polarised): from 21 s (24 k-points, light settings) to 57 s (36 k-points) on 4 vCPUs (AMD EPYC), summing to 4.5 min.", "r²SCAN+U single point, 43 runs (spin-polarised): from 11 s to 65 s (both of those: 24 atoms, 90 k-points, light settings) on 16 vCPUs (AMD EPYC), summing to 19 min.", "r²SCAN+U search for the lowest filling of the orbitals, 2 runs (24 atoms, 8 k-points, spin-polarised, light settings): 18 to 32 s each on 4 vCPUs (AMD EPYC).", "r²SCAN+U relaxation, 5 runs (24 atoms, spin-polarised): from 22 s (120 k-points, 2 steps) to 60 s (72 k-points, 6 steps) on 16 vCPUs (AMD EPYC), summing to 2.9 min.", "r²SCAN+U single point with band energies, 3 runs (24 atoms, 120 k-points, spin-polarised): from 23 s (bands at 23 k-points) to 47 s (bands at 124 k-points) on 16 vCPUs (AMD EPYC), summing to 94 s.", "Together these used 6.7 vCPU-hours."]}}